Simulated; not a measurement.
{"formula": "C6H8CdN10O4", "space_group": "C2/c", "property": "spin–orbit splittings at the band edges", "method": {"name": "r²SCAN with spin–orbit coupling", "program": "dft", "known_error": "In our tests on 11 semiconductors with no atom heavier than tellurium, r²SCAN's split-off energies were typically 5% under the measured ones (in Carrier and Wei, arXiv:cond-mat/0403409), while its gaps are usually too narrow, and its spin splittings have had only one test against measurement (Sakano et al., arXiv:1205.3005)."}, "notes": ["The bands, and so the gap, were made self-consistent with spin–orbit coupling, with no atom moved.", "The crystal has an inversion, which with time reversal keeps every level twofold, so no band's spins are split.", "Coordinates of k are in the reciprocal axes of the conventional cell.", "The remaining notes are on the crystal's structure and ground state.", "The gap in r²SCAN+rVV10 is typically 20 to 30% too narrow, by our tests."], "structure": {"cell": {"a": 13.602, "b": 10.466, "c": 8.643, "beta": 106.54}, "sites": [["Cd", "4e", 0, 0.2, 0.25], ["C", "8f", 0.0915, 0.3569, 0.0759], ["C", "8f", 0.1335, 0.4167, 0.9479], ["C", "8f", 0.2283, 0.0688, 0.4085], ["O", "8f", 0.0006, 0.3145, 0.0257], ["O", "8f", 0.1446, 0.3499, 0.2196], ["N", "8f", 0.1002, 0.0487, 0.9246], ["N", "8f", 0.1257, 0.0639, 0.3678], ["N", "8f", 0.1804, 0.1112, 0.9969], ["N", "8f", 0.2137, 0.34, 0.6267], ["N", "8f", 0.2373, 0.4608, 0.0093], ["H", "8f", 0.085, 0.4963, 0.89], ["H", "8f", 0.1314, 0.3448, 0.856], ["H", "8f", 0.1367, 0.3381, 0.5746], ["H", "8f", 0.2501, 0.2612, 0.6845]], "relaxed_in": "r²SCAN+rVV10", "starting_structure": "a measured one from the Crystallography Open Database"}, "values": {"r²SCAN_gap_without_the_coupling_eV": 4.61, "r²SCAN_gap_with_the_coupling_eV": 4.61, "valence_top_at": "zone-boundary point k = (0.5, 0.5, 0)", "conduction_bottom_at": "near k = (0, 0.5, 0)", "valence_spin_splitting_meV": 0, "valence_spin_splitting_coefficient_α_eV_Å": 0, "conduction_spin_splitting_meV": 0, "conduction_spin_splitting_coefficient_α_eV_Å": 0}, "ground_state": {"method": "r²SCAN+rVV10", "program": "dft", "energy_above_hull_meV_per_atom": 219, "magnetic_order": "none"}, "notes_on_the_results": {"notes": ["Without the coupling, neither edge is a threefold level that lies clear of the other bands, so no split-off energy is given."]}, "run_times": {"this_property": ["r²SCAN single point, 2 runs (58 atoms): 8 s (18 k-points) and 18 s (72 k-points) on 16 vCPUs (AMD EPYC).", "r²SCAN single point with band energies, 3 runs (58 atoms, 18 k-points): from 12 s (bands at 17 k-points) to 26 s (bands at 70 k-points) on 16 vCPUs (AMD EPYC), summing to 63 s.", "r²SCAN+SOC single point with band energies (58 atoms, 18 k-points, with a search for the band edges over many further k-points): 26 s on 16 vCPUs (AMD EPYC).", "Together these used 31 vCPU-minutes."]}}